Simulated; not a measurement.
{"formula": "NaI", "space_group": "Fm-3m", "property": "lattice thermal conductivity", "of": {"temperature_K": 600}, "method": {"name": "the phonons' Boltzmann equation with three-phonon, four-phonon and isotope scattering, and wave-like tunnelling between branches, on forces from r²SCAN+rVV10", "program": "The DFT code, phono3py 4.13 and FourPhonon 1.3, with our own scripts for the force constants", "known_error": "In our tests near 300 K, some in PBEsol, crystals that were too anharmonic for this method or had imaginary modes came out at 0.3 to 4 times the measured value."}, "notes": ["Wavevectors q are in the reciprocal axes of the conventional cell.", "The values leave out spin–orbit coupling.", "The remaining notes are on the crystal's structure and ground state.", "The gap of a halide in r²SCAN+rVV10 is typically 25 to 35% too narrow, by our tests.", "With spin–orbit coupling a gap in r²SCAN+rVV10 is usually too narrow, so it needn't be nearer the real one than the gap without."], "caution": "Some of these results are doubtful; see the notes after them.", "values": {"conductivity_W_per_m_K": null}, "structure": {"cell": {"a": 6.396}, "sites": [["Na", "4a", 0, 0, 0], ["I", "4b", 0.5, 0.5, 0.5]], "relaxed_in": "r²SCAN+rVV10", "starting_structure": "a measured one from the Crystallography Open Database"}, "ground_state": {"method": "r²SCAN+rVV10", "program": "dft", "energy_above_hull_meV_per_atom": 0, "magnetic_order": "none"}, "notes_on_the_results": {"notes": ["The conductivity isn't settled, since in displacements as large as thermal motion's at 600 K the cubic forces are 41.7% of the harmonic ones, and we trust force constants of the lattice at rest only up to 30%. The fitted force constants give no imaginary phonon.", "Its phonons' widths are on average 24.0% of their frequencies, counting none as over 100%, where we trust this perturbation theory only up to 8%. Without four-phonon scattering, whose calculated rates are unsure once they are so high, the mean width would be 6.9%. The solution itself came to 0.87 W/(m K), as a mean over directions. That and the figures below may be far off, and count as no values. In our tests, crystals that were too anharmonic mostly came out at 0.4 to 0.9 times their measured conductivities, but CuI at 4 times. The force constants were fitted to the forces in 72 randomly displaced supercells, with Born charges found by perturbation theory with r²SCAN.", "The heat capacity is 1.26 MJ/(m³ K). In displacements as large as classical thermal motion's, the cubic forces are 42% of the harmonic ones. The strongest bonds set that figure, which says little of a loosely held atom. Over all the modes, most of which carry little heat, the phonons' widths are on average 24.0% of their frequencies, and would be 6.9% without four-phonon scattering. Four-phonon collisions make 44% of the scattering of those that carry the heat.", "Half of the heat is carried by phonons below 35 cm⁻¹, and nine tenths below 60, in a spectrum that reaches 179 and whose widest gap runs from 82 to 120. Half is carried by free paths of over 7.7 nm, in modes that hold 2.9% of the heat capacity. Half is carried by phonons that are faster than 1.4 km/s, and half by those that live longer than 5.3 ps. These medians follow whichever modes still carry the heat, so more scattering can raise them.", "By frequency, in steps of 10 cm⁻¹ from zero, the shares of the heat are 8, 19, 14, 18, 18, 13 and 6%, with 4% above 70. By branch, counted from the lowest at each wavevector, they are 43, 29, 25, 0, 0 and 2%.", "These are the 8 modes with the largest shares of the heat on this mesh of 9,261 wavevectors, each with its number of equivalent wavevectors, its frequency, speed and lifetime, and their joint share: branch 3 at q = (1/21, 1/21, 1/21), ×8, 12 cm⁻¹, 2.8 km/s, 79 ps, 7.5%; branch 1 at q = (2/21, 2/21, 0), ×12, 10 cm⁻¹, 1.5 km/s, 120 ps, 3.5%; branch 2 at q = (2/21, 0, 0), ×6, 7 cm⁻¹, 1.4 km/s, 170 ps, 3.2%; branch 1 at q = (2/21, 0, 0), ×6, 7 cm⁻¹, 1.4 km/s, 170 ps, 3.2%; branch 1 at q = (4/21, 2/21, 0), ×24, 16 cm⁻¹, 1.4 km/s, 47 ps, 2.1%; branch 3 at q = (2/21, 2/21, 2/21), ×8, 24 cm⁻¹, 2.7 km/s, 19 ps, 1.2%; branch 1 at q = (2/7, 2/21, 0), ×24, 22 cm⁻¹, 1.3 km/s, 28 ps, 1.0%; branch 1 at q = (5/21, 1/7, 1/21), ×48, 22 cm⁻¹, 1.5 km/s, 9.3 ps, 1.0%. The modes nearest Γ also stand for the longer waves that the mesh misses, so their shares, and those of the lowest frequencies, depend on the mesh. The four-phonon rates are sampled at random, so the lifetime and share of a mode that is scattered mostly that way can be far off.", "It would be 101% higher without four-phonon scattering, the same with one isotope of each element, and 1% lower by relaxation times, which treat every collision as resisting the flow. The rise without four-phonon scattering is more than those collisions' share suggests, partly since it rests on modes with little other scattering, which are sampled coarsely. Tunnelling between modes gives 9% of it, or 0.08 W/(m K), which is left out of the shares of the heat above. Our own correction for the longest sound waves, which phono3py's mesh samples poorly, gives 7% of the conductivity. In grains of 100 nm, whose walls scatter every phonon, it is 0.71 W/(m K), or 82% as much. That includes 0.08 W/(m K) of tunnelling, which was calculated again with the walls' scattering added to the modes' widths. Of the heat in those grains, tunnelling aside, half is carried below 40 cm⁻¹ and nine tenths below 63, and the lowest three branches carry 97%. Tunnelling isn't calculated again for the mean values without four-phonon scattering and with one isotope of each element, but is held at 0.08 W/(m K).", "By the fitted force constants, the lowest optical mode at Γ is 126 cm⁻¹, with 85% of its kinetic energy on Na and 15% on I; and the lowest mode of the waves that double the cell, at X, is 41 cm⁻¹, moving the atoms mostly across the wavevector, with 84% of its kinetic energy on I and 16% on Na. A mode can be low because its atoms are heavy, so these shares needn't show which atom is held most loosely.", "At 600 K its phonons are strongly damped. Heat then also shifts their frequencies, which is left out, and can change the value by a third or more.", "A separate calculation of its harmonic spectrum, by frozen waves, found no imaginary mode at its own wavevectors."]}, "run_times": {"this_property": ["Drawing of randomly displaced supercells: 1 s on 4 vCPUs (Intel Xeon).", "r²SCAN+rVV10 single point, 58 runs: from 7 s (18 atoms, 3 k-points) to 21 s (20 atoms, 2×2×2 k-mesh) on 4 vCPUs (AMD EPYC), summing to 13 min.", "r²SCAN+rVV10 single point, 18 runs: from 7 s (32 atoms, 6 k-points) to 11 s (32 atoms, 9 k-points) on 16 vCPUs (AMD EPYC), summing to 2.6 min.", "r²SCAN DFPT permittivity and Born charges with their ground state (2 atoms, 5×5×5 k-mesh, further k-points of its own for the field's response): 8 s on 4 vCPUs (AMD EPYC).", "phono3py and FourPhonon, phonon Boltzmann transport with three-phonon scattering and randomly sampled four-phonon processes, after a fit of force constants to given forces (2 atoms, 9,261 three-phonon q-points): 84 s on 16 vCPUs (AMD EPYC).", "Together these used 2.0 vCPU-hours."]}}